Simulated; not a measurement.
{"formula": "LiAgPuBr6", "space_group": "P-31c", "property": "magnetic ordering temperature, exchange couplings and magnons", "method": {"name": "r²SCAN+U (U = 1 eV on Pu) fit to collinear orders' energies, with a classical Monte Carlo", "program": "The DFT code and UppASD 6.0.2", "known_error": "Our tests had too few crystals with such spins to give its error."}, "notes": ["These values belong to the calculated collinear order, which may well not be the real one, and another order would have others.", "The couplings are from the energies of collinear orders, with the relaxed crystal held. 9 runs were made, in cells of up to 36 atoms. The k-meshes have 24 to 48 points.", "The Curie–Weiss temperature is much rougher than an ordering temperature, and can have the wrong sign where couplings compete.", "With the same couplings, quantum spins S would have mean-field and Curie–Weiss temperatures (S + 1)/S times as large as these classical ones.", "With a U the couplings and magnons may still be too strong. Classical spins order too low, which can hide that in the temperature.", "The remaining notes are on the crystal's structure and ground state.", "r²SCAN+U can choose the wrong magnetic order, or give one to a crystal that really has none."], "caution": "Some of these results are doubtful; see the notes after them.", "values": {"curie_temperature_K": null}, "structure": {"cell": {"a": 6.876, "c": 12.944}, "sites": [["Li", "2c", "1/3", "2/3", 0.25], ["Ag", "2b", 0, 0, 0], ["Pu", "2d", "2/3", "1/3", 0.25], ["Br", "12i", 0.0006, 0.3453, 0.1258]], "relaxed_in": "r²SCAN+U (U = 1 eV on Pu)", "starting_structure": "a calculated one from the Alexandria database"}, "ground_state": {"method": "r²SCAN+U", "program": "dft", "energy_above_hull_meV_per_atom": 16, "magnetic_order": "ferromagnetic", "kind_of_order_is_decided_in_this_method": false}, "notes_on_the_results": {"notes": ["Because of the f moments of Pu, none of the figures below is given as a value.", "They are fitted to E = −Σ J e·e over pairs of unit vectors, so a positive J favours parallel spins. There are 2 couplings, out to 7.6 Å, which take in those of longer bonds. Of the couplings, 1 is too small to tell from none, and taken as none. The fit misses the energies by 0.05 meV per spin, where those energies span 1.7 meV per spin. So large a misfit could hide weak couplings that matter, so the results are rough. The spins are Pu 4.0 μB, by the orders' net moments. Spin–orbit coupling is left out, and the functional describes the f moments of Pu badly, so what follows may be far from the truth.", "The chief couplings in meV, each with the first atom's number of such neighbours: Pu–Pu +0.27 (6 at 7.59 Å).", "All of one atom's couplings add up to: Pu +1.62 meV.", "In the model this order is stable against every small turn, so no spiral, canting or other order lies lower.", "In a classical Monte Carlo (UppASD) it orders at 4.5 K, against 6.3 K in mean field. The Curie–Weiss temperature is +6.3 K for these classical spins.", "Magnons, by UppASD's linear spin-wave theory without anisotropy: their band is 1.6 meV wide, and the stiffness D of ħω = Dq² is 5.6 meV Å², the geometric mean of three principal values that run from 3.2 to 17. That is an exchange stiffness A of 0.03 pJ/m.", "The remaining notes are on the crystal's structure and ground state.", "The ground state's moments on plutonium are the spins alone, without the orbital moments that spin–orbit coupling brings. The real moments on plutonium, and their order, may be quite different, or they may vanish.", "The magnetic order is undecided, since the lowest states are too close to rank with confidence.", "The gap depends on the order: in r²SCAN+U and on the same k-points, another state, with opposed spins and no net moment, has a gap that is 0.05 eV wider."]}, "run_times": {"this_property": ["r²SCAN+U single point, 2 runs (18 atoms, 48 k-points, spin-polarised): 1.7 to 2.3 min each on 4 vCPUs (Intel Xeon).", "r²SCAN+U single point, 7 runs (36 atoms, spin-polarised): from 56 s to 2.1 min (both of those: 48 k-points) on 16 vCPUs (Intel Xeon), summing to 9.7 min.", "UppASD, classical Heisenberg Monte Carlo temperature scan with the model's ground state and spin waves (2 spins and 6 couplings per cell, supercells of some thousands of spins): 16 s on 16 vCPUs (AMD EPYC).", "Together these used 2.9 vCPU-hours."]}}